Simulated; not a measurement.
{"formula": "Mg4BiSbN", "space_group": "Cmcm", "property": "plasma frequency and Fermi velocity", "method": {"name": "r²SCAN", "program": "The DFT code and BoltzTraP2 26.3.1", "known_error": "In our tests on 28 metals, its plasma frequencies missed the measured ones by 13% in the median and were mostly too high, most of all in the magnets Fe and FeSn, at 1.7 and 2.6 times the measured."}, "notes": ["BoltzTraP2 interpolated the bands from 2380 irreducible k-points. The sums over the Fermi surface are at 300 K, without spin–orbit coupling. The plasma frequency is Drude's, unscreened. All electrons are taken to have one mean free path λ, which isn't calculated. Correlations that make electrons heavier are left out."], "structure": {"cell": {"a": 6.132, "b": 14.767, "c": 6.131}, "sites": [["Mg", "4c", 0, 0.1028, 0.25], ["Mg", "4c", 0, 0.3931, 0.25], ["Mg", "8d", 0.25, 0.25, 0], ["Bi", "4c", 0, 0.5935, 0.25], ["Sb", "4c", 0, 0.9012, 0.25], ["N", "4c", 0, 0.2489, 0.25]], "relaxed_in": "r²SCAN", "starting_structure": "a calculated one from the Alexandria database"}, "values": {"plasma_frequency_eV": 3.06, "rms_fermi_velocity_1e5_m_per_s": 4.25, "resistivity_times_mean_free_path_1e-16_ohm_m2": 24.2, "lowest_plasma_frequency_eV": 2.66, "highest_plasma_frequency_eV": 3.29, "resistivity_times_mean_free_path_along_best_axis_1e-16_ohm_m2": 21.2, "resistivity_times_mean_free_path_along_worst_axis_1e-16_ohm_m2": 31.6}, "ground_state": {"method": "r²SCAN", "program": "dft", "energy_above_hull_meV_per_atom": 90, "magnetic_order": "none"}, "notes_on_the_results": {"notes": ["The plasma frequency is 3.29 eV along c, 3.17 along a and 2.66 along b, with a root mean square of 3.06. On their own k-mesh, these sums have 0.39 states per eV and atom at the Fermi level.", "The resistivity times λ is 21.2 × 10⁻¹⁶ Ω m² along c, 22.3 along a and 31.6 along b, with a harmonic mean of 24.2.", "The remaining notes are on the crystal's structure and ground state.", "Spin–orbit coupling takes the ground state's density of states at the Fermi level from 0.39 to 0.23 per eV per atom."]}, "run_times": {"this_property": ["r²SCAN single point with band energies, 10 runs (14 atoms, 160 k-points): from 11 s (bands at 58 k-points) to 48 s (bands at 1,190 k-points) on 16 vCPUs (AMD EPYC), summing to 4.9 min.", "BoltzTraP2, band interpolation and Boltzmann transport, 5 runs (14 atoms, 5 bands): from 3 s (58 irreducible k-points) to 31 s (2,380 irreducible k-points) on 4 vCPUs (Intel Xeon), summing to 47 s.", "Together these used 81 vCPU-minutes."]}}